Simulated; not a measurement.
{"formula": "Sr10N5BrCl4", "space_group": "R-3m", "property": "electric field gradients and quadrupole couplings", "method": {"name": "r²SCAN", "program": "dft", "known_error": "In our tests on 74 crystals, 83 quadrupole couplings of various elements lay typically 10% from the measured ones, and within 25% four times in five, though small ones can be far off."}, "notes": ["The gradients are for atoms at rest. Vzz is the tensor's principal value of largest size. A coupling is the size of eQVzz/h, for the isotope's tabulated quadrupole moment Q (Stone, IAEA, INDC(NDS)-0833, 2021). A site's number counts its element's sites in the structure's order.", "The remaining notes are on the crystal's structure and ground state.", "The gap in r²SCAN is typically 20 to 30% too narrow, by our tests."], "structure": {"cell": {"a": 3.897, "c": 106.387}, "sites": [["Sr", "6c", 0, 0, 0.0534], ["Sr", "6c", 0, 0, 0.1446], ["Sr", "6c", 0, 0, 0.2547], ["Sr", "6c", 0, 0, 0.3459], ["Sr", "6c", 0, 0, 0.4528], ["N", "3a", 0, 0, 0], ["N", "6c", 0, 0, 0.2013], ["N", "6c", 0, 0, 0.3994], ["Br", "3b", 0, 0, 0.5], ["Cl", "6c", 0, 0, 0.099], ["Cl", "6c", 0, 0, 0.3003]], "relaxed_in": "r²SCAN", "starting_structure": "a guess, made by putting other elements into another crystal's structure, and relaxing or resizing it with learned potentials"}, "values": {"sites": {"Sr1": {"Vzz_1e21_V_per_m2": 3.09, "asymmetry": 0.0, "isotope": "87Sr", "quadrupole_coupling_size_MHz": 22.8, "highest_NQR_line_MHz": 3.8}, "Sr2": {"Vzz_1e21_V_per_m2": 2.7, "asymmetry": 0.0, "isotope": "87Sr", "quadrupole_coupling_size_MHz": 19.9, "highest_NQR_line_MHz": 3.31}, "Sr3": {"Vzz_1e21_V_per_m2": 3.09, "asymmetry": 0.0, "isotope": "87Sr", "quadrupole_coupling_size_MHz": 22.8, "highest_NQR_line_MHz": 3.8}, "Sr4": {"Vzz_1e21_V_per_m2": 3.09, "asymmetry": 0.0, "isotope": "87Sr", "quadrupole_coupling_size_MHz": 22.8, "highest_NQR_line_MHz": 3.8}, "Sr5": {"Vzz_1e21_V_per_m2": 3.1, "asymmetry": 0.0, "isotope": "87Sr", "quadrupole_coupling_size_MHz": 22.8, "highest_NQR_line_MHz": 3.81}, "N1": {"Vzz_1e21_V_per_m2": 1.11, "asymmetry": 0.0, "isotope": "14N", "quadrupole_coupling_size_MHz": 0.548, "highest_NQR_line_MHz": 0.411}, "N2": {"Vzz_1e21_V_per_m2": 1.11, "asymmetry": 0.0, "isotope": "14N", "quadrupole_coupling_size_MHz": 0.549, "highest_NQR_line_MHz": 0.412}, "N3": {"Vzz_1e21_V_per_m2": 1.11, "asymmetry": 0.0, "isotope": "14N", "quadrupole_coupling_size_MHz": 0.548, "highest_NQR_line_MHz": 0.411}, "Br": {"Vzz_1e21_V_per_m2": 7.62, "asymmetry": 0.0, "isotope": "79Br", "quadrupole_coupling_size_MHz": 56.9, "highest_NQR_line_MHz": 28.4}, "Cl1": {"Vzz_1e21_V_per_m2": 1.64, "asymmetry": 0.0, "Vzz_axis": "along c", "isotope": "35Cl", "quadrupole_coupling_size_MHz": 3.23, "highest_NQR_line_MHz": 1.62}, "Cl2": {"Vzz_1e21_V_per_m2": 1.64, "asymmetry": 0.0, "Vzz_axis": "along c", "isotope": "35Cl", "quadrupole_coupling_size_MHz": 3.24, "highest_NQR_line_MHz": 1.62}}}, "ground_state": {"method": "r²SCAN", "program": "dft", "energy_above_hull_meV_per_atom": 0, "magnetic_order": "none"}, "notes_on_the_results": {"notes": ["By Löwdin's projections, Cl1's p orbital along the axis of Vzz holds 1.79 electrons, and the two across it 1.83 each on average; Cl2's p orbital along the axis of Vzz holds 1.79 electrons, and the two across it 1.83 each on average. These counts move charge from anions to cations, so they compare only between sites with like neighbours, and to about 0.03 electron. In our tests an imbalance of under 0.2 electron followed the gradient poorly."]}, "run_times": {"this_property": ["r²SCAN single point with electric field gradients (20 atoms, 100 k-points): 19 s on 4 vCPUs (AMD EPYC).", "r²SCAN single point (20 atoms, 100 k-points): 24 s on 4 vCPUs (AMD EPYC).", "Together these used 2.9 vCPU-minutes."]}}